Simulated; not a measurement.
{"material": "HfO2 with Sc on 12.5% of the cation sites and compensating vacancies on 3.12% of the O sites, as a (001) film at 0% biaxial strain", "series": ["HfO2 with 2n Sc on cation sites and n anion vacancies, in a cell of 32 formula units, as a (001) film at 0% strain: the number n changes", "Fluorite oxides with 4 Sc on cation sites and 2 anion vacancies, in a cell of 32 formula units, as a (001) film at 0% strain: the host changes", "HfO2 with 4 X on cation sites and 2 anion vacancies, in a cell of 32 formula units, as a (001) film at 0% strain: the element X changes", "HfO2 with 4 Sc on cation sites and 2 anion vacancies, in a cell of 32 formula units, as a (001) film: the strain changes"], "method": "Plane-wave PAW DFT in our DFT code, with static nuclei, in a neutral periodic cell of 32 formula units, Hf28Sc4O62. Structures were searched with the learned potential PET-MAD, which also proposed the steps, and relaxed on r²SCAN+rVV10's forces at the k-point (¼, ¼, ¼). Values in r²SCAN, PBEsol and LDA are each relaxed again in that functional, on its own lattice, and HSE06's are single points on the r²SCAN+rVV10 structures. Energies, gaps and charges are taken on four k-points that include Γ, after a search for lower electronic states, which also tries spin in the main method, and in the others if the gap is narrow. A gap is between the last filled and the first empty level there, a defect's included. The smooth cutoff is centred at 570 eV, or 510 eV in HSE06. The film is a bulk cell with no surfaces, whose plane is held at this strain from the same composition's stress-free polar phase (positive is tensile). It can stretch and shear out of that plane. The polar phase's long axis is a, its polar and spacer layers alternate along b, and its polar axis is c. Space groups are those of the pure oxides. Each phase was tested for a plateau by relaxing its atoms further, towards 0.001 eV/Å, and then its cell if they moved, and any fall of over 0.5 meV per formula unit was kept. The cations are in one fixed quasi-random arrangement. Coordinations are Hoppe's effective ones, with their weighted bond lengths. PET-MAD tried each compensating vacancy or guest anion on each site in turn, separately in each stress-free phase. With several such vacancies that reaches only a few of their arrangements, so a phase's lowest one may lie several to tens of meV per formula unit under the one that is given. The search for the tetragonal phase leans against forms in which Hf and Zr lose their eighth bond, and of two searches for a sevenfold phase, one that keeps it whole is preferred to one that half collapses. Each rival phase is clamped to the same plane, in the lowest of the orientations that fit it best. The polar phase has the film's named orientation, and is listed again in its own lowest one, which is the fair match for its rivals. Lattices are in the first one's axes. The orientations that are tried follow the pure phase's shape and symmetry, so with dopants or vacancies an untried one can lie lower. The other methods keep the main one's orientations, which needn't be their lowest, as the functionals differ in how far they favour a denser one. A phase that wasn't found may last in an orientation that fits less well. Two cells' levels are lined up by the mean electrostatic potential at their O atoms. There is no vibrational, surface or interface energy.", "known_errors": ["The checks against measurements give mean differences, for r²SCAN+rVV10 unless another method is named. Our marks were set beforehand. A value's is in brackets, and changes between compositions or stresses have to be within 50% of their size, with 80% going the right way.", "The polar phase's lattice constants, against measured ones of HfO2 with Ce, Y or Zr and of ZrO2: 0.6% off on 16 values (mark 1%). This met our marks.", "The HSE06 gap, against a film of Hf0.5Zr0.5O2: 6% too high on 1 value (mark 10%). This met our marks.", "The tetragonal phase's energy over the monoclinic's at 0 K, against the heats of that change in hot HfO2 and ZrO2: 28% too high on 2 values (mark 30%); the change is 98% off. This missed our marks.", "Whether the dopants with which one lab found a high remanent polarisation (Y, La, Sr, Ba, Nd, Sm and Er) favour polar over monoclinic HfO2, at 6.25%, more than those with a low one (Al, Ga, In, Mg, Co and Ni): 42 of 42 pairs go the right way. This met our marks. The order within either group wasn't tested.", "Which way HfO2's phases move with more Y, Sr, Ba, Mg or Ce, against experiment: 5 of 6 go the right way. This met our marks. The wrong one is Mg's.", "Other dopants weren't checked, nor the effects of vacancies or strain.", "VASP's r²SCAN+rVV10 differs by 6% on 23 energies (of 36 meV per formula unit on average).", "In undoped crystals, on 33 energies (of 47 meV per formula unit on average), the differences from the RPA are 6% for r²SCAN+rVV10, 33% for r²SCAN, 13% for PBEsol, 35% for LDA and 50% for HSE06.", "A doped cell's stress-free phases are searched twice, the second time harder. So a lower form may remain.", "Another quasi-random arrangement of the dopants changed 84 energies between phases by 24% on average, and 28 meV per formula unit at most."], "doubts": ["Some of these results are doubtful; see the notes after them."], "energy_over_the_polar_phase_meV_per_formula_unit": {"monoclinic (P2₁/c)": {"r²SCAN+rVV10": -33.6, "r²SCAN": -48.6, "PBEsol": -48.4, "LDA": -38.2, "HSE06": -53.9, "methods_agree_on_the_sign": "yes"}, "antipolar orthorhombic (Pbca)": {"r²SCAN+rVV10": -9.3, "r²SCAN": -7.6, "PBEsol": -5.3, "LDA": -3.9, "HSE06": -5.4, "methods_agree_on_the_sign": "yes"}, "tetragonal (P4₂/nmc)": {"r²SCAN+rVV10": 16.1, "r²SCAN": 16.7, "PBEsol": 13.6, "LDA": 10.0, "HSE06": 12.3, "methods_agree_on_the_sign": "yes"}, "best-oriented polar": {"r²SCAN+rVV10": 0.0, "r²SCAN": 0.0, "PBEsol": 0.0, "LDA": 0.0, "HSE06": 0.0, "methods_agree_on_the_sign": "too close to tell"}}, "lowest_of_these": {"r²SCAN+rVV10": "monoclinic", "r²SCAN": "monoclinic", "PBEsol": "monoclinic", "LDA": "monoclinic", "HSE06": "monoclinic"}, "changes": {"from": "HfO2 with Sc on 12.5% of the cation sites and compensating vacancies on 3.12% of the O sites, stress-free", "the monoclinic (P2₁/c) phase's energy over that of the polar phase in the film's named orientation, in meV per formula unit": {"r²SCAN+rVV10": 7.9, "r²SCAN": 9.9, "PBEsol": 8.2, "HSE06": 13.3, "methods_agree_on_the_sign": "yes"}, "the antipolar orthorhombic (Pbca) phase's energy over that of the polar phase in the film's named orientation, in meV per formula unit": {"r²SCAN": 1.6, "PBEsol": 1.6, "HSE06": -0.1, "methods_agree_on_the_sign": "too close to tell"}, "the tetragonal (P4₂/nmc) phase's energy over that of the polar phase in the film's named orientation, in meV per formula unit": {"r²SCAN+rVV10": 3.8, "r²SCAN": 1.2, "PBEsol": 3.9, "HSE06": 1.2, "methods_agree_on_the_sign": "too close to tell", "note": "In the other case the tetragonal cell has lost many of its eighth bonds."}, "the polar phase's gap, in eV": {"r²SCAN+rVV10": 0.03, "r²SCAN": 0.02, "PBEsol": 0.03, "LDA": 0.03, "HSE06": 0.03, "methods_agree_on_the_sign": "too close to tell"}, "the polar phase's last filled and first empty levels, in eV": {"HSE06": [0.0, 0.03]}}, "phases": {"polar orthorhombic (Pca2₁)": {"search": "PET-MAD relaxed 17 starts, of which 17 kept this phase, and r²SCAN+rVV10 refined 1.", "r²SCAN+rVV10": {"a_b_c_A": [5.204, 5.03, 5.055], "angles_deg": [89.3, 89.8, 90.0], "volume_per_cation_site_A3": 33.08, "by_element": {"Sc": {"coordination": 6.1, "bond_A": 2.126, "bader_charge_e": 2.12}, "Hf": {"coordination": 6.6, "bond_A": 2.125, "bader_charge_e": 2.72}, "O": {"coordination": 3.4, "bond_A": 2.125, "bader_charge_e": -1.37}}, "mean_anion_shifts_from_fluorite_A": {"tetragonal_along_a": 0.303, "polar_along_c": 0.242, "antipolar_along_c": 0.243}, "mean_stress_in_the_plane_GPa": 0.0, "rms_shift_from_the_pure_phase_A": 0.19}, "r²SCAN": {"a_b_c_A": [5.22, 5.041, 5.07], "angles_deg": [89.3, 89.9, 90.0]}, "PBEsol": {"a_b_c_A": [5.202, 5.027, 5.053], "angles_deg": [89.3, 89.9, 90.0]}, "LDA": {"a_b_c_A": [5.154, 4.986, 5.008], "angles_deg": [89.3, 89.8, 90.0]}, "gap_eV": {"r²SCAN+rVV10": 4.33, "r²SCAN": 4.38, "PBEsol": 3.84, "LDA": 3.82, "HSE06": 5.44}, "lowest_sites_found": [{"what": "anion vacancy", "bonded_sites": ["Hf", "Hf", "Sc"], "nearest_dopant_A": 2.1, "nearest_vacancy_A": 3.0}, {"what": "anion vacancy", "bonded_sites": ["Hf", "Hf", "Sc"], "nearest_dopant_A": 2.1, "nearest_vacancy_A": 3.0}]}, "monoclinic (P2₁/c)": {"search": "PET-MAD relaxed 20 starts, of which 20 kept this phase, and r²SCAN+rVV10 refined 4.", "r²SCAN+rVV10": {"a_b_c_A": [5.204, 5.03, 5.262], "angles_deg": [98.8, 90.0, 90.0], "volume_per_cation_site_A3": 34.03, "by_element": {"Sc": {"coordination": 6.1, "bond_A": 2.118, "bader_charge_e": 2.11}, "Hf": {"coordination": 6.6, "bond_A": 2.117, "bader_charge_e": 2.71}, "O": {"coordination": 3.4, "bond_A": 2.118, "bader_charge_e": -1.36}}, "mean_stress_in_the_plane_GPa": -1.2}, "r²SCAN": {"a_b_c_A": [5.22, 5.041, 5.286], "angles_deg": [98.9, 90.0, 90.0]}, "PBEsol": {"a_b_c_A": [5.202, 5.027, 5.269], "angles_deg": [99.0, 90.0, 90.0]}, "LDA": {"a_b_c_A": [5.154, 4.986, 5.218], "angles_deg": [99.1, 90.0, 90.0]}, "gap_eV": {"r²SCAN+rVV10": 4.01, "r²SCAN": 4.06, "PBEsol": 3.59, "LDA": 3.54, "HSE06": 5.16}, "last_filled_and_first_empty_levels'_shifts_from_the_polar_phase_eV": {"HSE06": [-0.04, -0.32]}, "lowest_sites_found": [{"what": "anion vacancy", "bonded_sites": ["Hf", "Hf", "Sc"], "nearest_dopant_A": 2.0, "nearest_vacancy_A": 3.9}, {"what": "anion vacancy", "bonded_sites": ["Hf", "Hf", "Sc"], "nearest_dopant_A": 2.1, "nearest_vacancy_A": 3.9}]}, "antipolar orthorhombic (Pbca)": {"search": "PET-MAD relaxed 19 starts, of which 19 kept this phase, and r²SCAN+rVV10 refined 2.", "r²SCAN+rVV10": {"a_b_c_A": [5.204, 5.03, 5.056], "angles_deg": [89.9, 90.4, 90.0], "volume_per_cation_site_A3": 33.08, "by_element": {"Sc": {"coordination": 6.3, "bond_A": 2.141, "bader_charge_e": 2.13}, "Hf": {"coordination": 6.6, "bond_A": 2.123, "bader_charge_e": 2.72}, "O": {"coordination": 3.4, "bond_A": 2.125, "bader_charge_e": -1.37}}, "mean_stress_in_the_plane_GPa": 1.1}, "r²SCAN": {"a_b_c_A": [5.22, 5.041, 5.07], "angles_deg": [89.9, 90.5, 90.0]}, "PBEsol": {"a_b_c_A": [5.202, 5.027, 5.054], "angles_deg": [89.9, 90.5, 90.0]}, "LDA": {"a_b_c_A": [5.154, 4.986, 5.009], "angles_deg": [89.8, 90.4, 90.0]}, "gap_eV": {"r²SCAN+rVV10": 4.27, "r²SCAN": 4.32, "PBEsol": 3.77, "LDA": 3.73, "HSE06": 5.4}, "last_filled_and_first_empty_levels'_shifts_from_the_polar_phase_eV": {"HSE06": [-0.09, -0.13]}, "lowest_sites_found": [{"what": "anion vacancy", "bonded_sites": ["Hf", "Hf", "Hf", "Sc"], "nearest_dopant_A": 2.2, "nearest_vacancy_A": 2.9}, {"what": "anion vacancy", "bonded_sites": ["Hf", "Hf", "Sc"], "nearest_dopant_A": 2.0, "nearest_vacancy_A": 2.9}]}, "tetragonal (P4₂/nmc)": {"search": "PET-MAD relaxed 18 starts, of which 18 kept this phase, and r²SCAN+rVV10 refined 3.", "r²SCAN+rVV10": {"a_b_c_A": [5.204, 5.03, 5.058], "angles_deg": [90.1, 88.4, 90.0], "volume_per_cation_site_A3": 33.09, "by_element": {"Sc": {"coordination": 5.6, "bond_A": 2.111, "bader_charge_e": 2.12}, "Hf": {"coordination": 6.6, "bond_A": 2.131, "bader_charge_e": 2.73}, "O": {"coordination": 3.4, "bond_A": 2.131, "bader_charge_e": -1.37}}, "mean_stress_in_the_plane_GPa": 0.6, "rms_shift_from_the_pure_phase_A": 0.3, "share_of_Hf_and_Zr_with_eight_bonds_of_those_that_vacancies_allow": 0.38}, "r²SCAN": {"a_b_c_A": [5.22, 5.041, 5.073], "angles_deg": [90.0, 88.3, 90.0]}, "PBEsol": {"a_b_c_A": [5.202, 5.027, 5.057], "angles_deg": [90.0, 88.3, 90.0]}, "LDA": {"a_b_c_A": [5.154, 4.986, 5.01], "angles_deg": [90.1, 88.4, 90.0]}, "gap_eV": {"r²SCAN+rVV10": 4.72, "r²SCAN": 4.75, "PBEsol": 4.21, "LDA": 4.17, "HSE06": 5.93}, "last_filled_and_first_empty_levels'_shifts_from_the_polar_phase_eV": {"HSE06": [-0.07, 0.42]}, "lowest_sites_found": [{"what": "anion vacancy", "bonded_sites": ["Hf", "Hf", "Hf", "Sc"], "nearest_dopant_A": 2.1, "nearest_vacancy_A": 5.8}, {"what": "anion vacancy", "bonded_sites": ["Hf", "Hf", "Sc", "Sc"], "nearest_dopant_A": 2.0, "nearest_vacancy_A": 5.8}]}, "non-polar orthorhombic (Pbcn)": {"search": "PET-MAD relaxed 3 starts, of which 0 kept this phase, and r²SCAN+rVV10 refined 1.", "not_found": "In r²SCAN+rVV10 it relaxed to a structure nearer to the polar phase. It ended 0.12 Å rms from the pure polar phase, with 0 atoms over 0.7 Å from its sites, and 9% of the way to another variant of it. That end lies at -5.4 meV per formula unit from the polar phase."}, "best-oriented polar": {"search": "PET-MAD relaxed 19 starts, of which 19 kept this phase, and r²SCAN+rVV10 refined 2.", "r²SCAN+rVV10": {"a_b_c_A": [5.204, 5.03, 5.055], "angles_deg": [89.3, 89.8, 90.0], "volume_per_cation_site_A3": 33.08, "by_element": {"Sc": {"coordination": 6.1, "bond_A": 2.126, "bader_charge_e": 2.12}, "Hf": {"coordination": 6.6, "bond_A": 2.125, "bader_charge_e": 2.72}, "O": {"coordination": 3.4, "bond_A": 2.125, "bader_charge_e": -1.37}}, "mean_stress_in_the_plane_GPa": 0.0}, "r²SCAN": {"a_b_c_A": [5.22, 5.041, 5.07], "angles_deg": [89.3, 89.9, 90.0]}, "PBEsol": {"a_b_c_A": [5.202, 5.027, 5.053], "angles_deg": [89.3, 89.9, 90.0]}, "LDA": {"a_b_c_A": [5.154, 4.986, 5.008], "angles_deg": [89.3, 89.8, 90.0]}, "gap_eV": {"r²SCAN+rVV10": 4.33, "r²SCAN": 4.38, "PBEsol": 3.84, "LDA": 3.82, "HSE06": 5.44}, "last_filled_and_first_empty_levels'_shifts_from_the_polar_phase_eV": {"HSE06": [0.0, 0.0]}}}, "r²SCAN+rVV10_structure_of_the_polar_phase": {"cell_A": [[10.409, 0.0, 0.0], [0.0, 10.059, 0.0], [0.029, 0.125, 10.11]], "fractional_positions": {"Sc": "0.9980 0.0124 0.0129; 0.2302 0.5054 0.2495; 0.5169 0.5119 0.5024; 0.4928 0.7313 0.7458", "Hf": "0.0183 0.0082 0.5005; 0.9845 0.2438 0.2506; 0.9824 0.2362 0.7522; 0.0168 0.5068 0.9989; 0.0144 0.5062 0.4993; 0.9851 0.7419 0.2442; 0.9840 0.7418 0.7462; 0.2365 0.0098 0.2460; 0.2389 0.0191 0.7548; 0.2668 0.2477 0.0085; 0.2651 0.2443 0.4997; 0.2344 0.5105 0.7445; 0.2700 0.7232 0.9954; 0.2601 0.7272 0.4798; 0.5165 0.0212 0.0151; 0.5149 0.0070 0.4979; 0.4823 0.2523 0.2599; 0.4840 0.2445 0.7522; 0.5208 0.5075 0.9973; 0.4881 0.7389 0.2480; 0.7362 0.0098 0.2545; 0.7261 0.0066 0.7507; 0.7667 0.2434 0.0006; 0.7652 0.2423 0.5007; 0.7339 0.5097 0.2517; 0.7343 0.5087 0.7467; 0.7702 0.7411 0.9953; 0.7656 0.7392 0.4980", "O": "0.1328 0.1456 0.1275; 0.1177 0.1420 0.3748; 0.1287 0.1492 0.6253; 0.1184 0.1189 0.8777; 0.0645 0.4091 0.1757; 0.1809 0.4108 0.4347; 0.0648 0.4106 0.6839; 0.1845 0.4099 0.9264; 0.1324 0.6455 0.1188; 0.1136 0.6429 0.3697; 0.1314 0.6450 0.6190; 0.1205 0.6459 0.8699; 0.0805 0.9030 0.1695; 0.1838 0.9058 0.4227; 0.0908 0.9017 0.6782; 0.3854 0.1156 0.1353; 0.3654 0.1065 0.3794; 0.3781 0.0983 0.6303; 0.3664 0.1063 0.8877; 0.3178 0.3439 0.1798; 0.4323 0.3403 0.4354; 0.3161 0.3387 0.6822; 0.4373 0.3379 0.9332; 0.3890 0.6139 0.1167; 0.3658 0.6084 0.3631; 0.3739 0.6267 0.6214; 0.3755 0.5974 0.8734; 0.3347 0.8616 0.1310; 0.4251 0.8436 0.4223; 0.3205 0.8508 0.8383; 0.6316 0.1453 0.1255; 0.6183 0.1453 0.3759; 0.6296 0.1449 0.6268; 0.6143 0.1452 0.8785; 0.5672 0.4147 0.1801; 0.6832 0.4099 0.4294; 0.5654 0.4123 0.6875; 0.6883 0.4119 0.9304; 0.6364 0.6485 0.1230; 0.6198 0.6506 0.3718; 0.6361 0.6427 0.6224; 0.6213 0.6454 0.8741; 0.5708 0.9127 0.1855; 0.6826 0.9108 0.4327; 0.5564 0.9080 0.6763; 0.6603 0.9013 0.9286; 0.8791 0.1106 0.1314; 0.8681 0.1051 0.3795; 0.8829 0.0996 0.6286; 0.8570 0.1052 0.8765; 0.8154 0.3418 0.1807; 0.9332 0.3386 0.4303; 0.8176 0.3371 0.6805; 0.9387 0.3334 0.9323; 0.8835 0.6075 0.1226; 0.8679 0.6061 0.3735; 0.8830 0.6059 0.6235; 0.8706 0.6037 0.8728; 0.8222 0.8475 0.1713; 0.9340 0.8421 0.4259; 0.8179 0.8416 0.6803; 0.9394 0.8416 0.9237"}}, "notes_on_the_results": {"doubts": ["The cell that is listed as tetragonal is so only on average. It has distorted with the cell's own period, and only 38% of the Hf and Zr that could have eight bonds keep them. An undistorted tetragonal phase would lie higher."]}, "run_times": ["one phase's search with PET-MAD, and its r²SCAN+rVV10 relaxations in our DFT code, 5 runs (94 atoms): 1,036 to 2,056 s each on 4 vCPUs (AMD EPYC).", "one phase's search with PET-MAD, and its r²SCAN+rVV10 relaxations in our DFT code, 5 runs (94 atoms): 1,780 to 3,344 s each on 8 vCPUs (AMD EPYC).", "tighter r²SCAN+rVV10 relaxations of the phases in our DFT code, 6 runs (94 atoms): 62 to 94 s each on 8 vCPUs (AMD EPYC 9755, Intel Xeon).", "one phase's r²SCAN+rVV10 relaxations in our DFT code as a clamped film, with starts and steps from PET-MAD, 6 runs (94 atoms): 120 to 801 s each on 8 vCPUs (AMD EPYC 9755, Intel Xeon).", "r²SCAN+rVV10 single points in our DFT code, with a search for lower electronic states and Bader charges (94 atoms): 2,275 s on 8 vCPUs (AMD EPYC 9755).", "the phases, bands and saddle relaxed again in r²SCAN, in our DFT code, with steps from PET-MAD (94 atoms): 3,937 s on 8 vCPUs (AMD EPYC 9755).", "tighter r²SCAN relaxations of the phases in our DFT code (94 atoms): 397 s on 8 vCPUs (AMD EPYC 9755).", "r²SCAN single points in our DFT code, with a search for lower electronic states (94 atoms): 980 s on 8 vCPUs (AMD EPYC 9755).", "the phases, bands and saddle relaxed again in PBEsol, in our DFT code, with steps from PET-MAD (94 atoms): 2,388 s on 8 vCPUs (AMD EPYC 9755).", "tighter PBEsol relaxations of the phases in our DFT code (94 atoms): 336 s on 8 vCPUs (AMD EPYC 9755).", "PBEsol single points in our DFT code, with a search for lower electronic states (94 atoms): 253 s on 8 vCPUs (AMD EPYC 9755).", "the phases, bands and saddle relaxed again in LDA, in our DFT code, with steps from PET-MAD (94 atoms): 2,754 s on 8 vCPUs (AMD EPYC 9755).", "tighter LDA relaxations of the phases in our DFT code (94 atoms): 211 s on 8 vCPUs (AMD EPYC 9755).", "LDA single points in our DFT code, with a search for lower electronic states (94 atoms): 222 s on 8 vCPUs (AMD EPYC 9755).", "HSE06 single points in our DFT code, with a search for lower electronic states (94 atoms): 76 s on one H100."]}